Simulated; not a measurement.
{"formula": "IrPdPt6", "space_group": "P4/mmm", "property": "electric field gradients and quadrupole couplings", "method": {"name": "r²SCAN", "program": "dft", "known_error": "In our tests on 74 crystals, none a known magnet or with a U, 83 quadrupole couplings lay typically 10% from the measured ones, but small ones can be far off, and in four salts with nearly degenerate d orbitals Fe's Mössbauer splittings were mostly 1.6 to 3 times too large."}, "notes": ["Spin–orbit coupling is left out, which can move the gradients at and beside Ir and Pt. In our tests it moved some heavy elements' by next to nothing, and Bi's in Bi₂Se₃ by over half.", "The gradients are those of the magnetic state, whose order, uneven filling of the orbitals or slight distortion can give a site a gradient or an asymmetry that the structure's symmetry forbids."], "caution": "Some of these results are doubtful; see the notes after them.", "structure": {"cell": {"a": 3.926, "c": 7.841}, "sites": [["Ir", "1a", 0, 0, 0], ["Pd", "1b", 0, 0, 0.5], ["Pt", "1c", 0.5, 0.5, 0], ["Pt", "1d", 0.5, 0.5, 0.5], ["Pt", "4i", 0, 0.5, 0.2469]], "relaxed_in": "r²SCAN", "starting_structure": "a calculated one from the Alexandria database"}, "values": {"sites": null}, "ground_state": {"method": "r²SCAN", "program": "dft", "energy_above_hull_meV_per_atom": 37, "magnetic_order": "ferromagnetic"}, "notes_on_the_results": {"notes": ["The gradients are for atoms at rest. Vzz is the tensor's principal value of largest size, in 10²¹ V/m², and η its asymmetry. C_Q is the size of eQVzz/h, for ¹⁹¹Ir, which has spin 3/2 and Q = +816 mb (Stone, IAEA, INDC(NDS)-0833, 2021). A site's number counts its element's sites in the structure's order. None is given as a value, since a gradient at Ir didn't settle.", "The gradient at Ir didn't settle, since its Vzz of about +0.01 changes by 0.13 on a coarser mesh of k-points.", "Vzz at other sites: Pd +0.21, Pt1 −0.86, Pt2 +0.44, Pt3 −1.35. Vzz at Pt2 is unsure, since it changes much with the k-points.", "At another element's site that isn't called unsure, a coarser mesh of k-points may change the gradient by up to a quarter, or by 0.04 × 10²¹ V/m² where it is small.", "The remaining notes are on the crystal's structure and ground state.", "DFT often gives a metal weak moments that the real one lacks, so this one's may not be real.", "The ground state leaves out spin–orbit coupling, which is strong on Ir, and can change or remove the moments, and with them the order and any gap."]}, "run_times": {"this_property": ["r²SCAN single point with electric field gradients, 2 runs (8 atoms, spin-polarised, 800 eV cutoff): 70 s (1,536 k-points) and 2.5 min (3,150 k-points) on 16 vCPUs (AMD EPYC)."]}}